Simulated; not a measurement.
{"formula": "HfNi2P2", "space_group": "P-3m1", "property": "magnetic ground state among collinear orders", "method": {"name": "r²SCAN", "program": "dft", "known_error": "On metals of V to Ni other than oxides and halides in our tests, it told rightly whether a magnet has a net moment or is an antiferromagnet in 82 of 96, made strong magnets' net moments 14% too large on average, and gave moments to 13 of 22 that have no magnetic order. Its competing phases and elements may have used any of our builds. Put on one zero, their energies agreed within 0.13 meV per atom in nine of ten, but about one magnetic run in fifty ended in another state."}, "notes": ["The moments are spins alone, and a site's is that within a sphere whose radius is about 0.4 of its atom's shortest bond.", "The values with spin–orbit coupling rest on a further run, with no atom moved and the spins started along c. All the others leave it out.", "Plain r²SCAN's moments in the antiferromagnetic metals that we tested were about right where the measured ones are large, but 1 to 2 μB too high where those are about 2 μB or less. Plain r²SCAN also gives moments, small or large, to many metals that have no magnetic order."], "caution": "Some of these results are doubtful; see the notes after them.", "values": {"magnetic_order": "antiferromagnetic", "kind_of_order_is_decided_in_this_method": false, "net_moment_μB_per_formula_unit": 0.0, "site_moments_μB": {"Ni": [0.27, -0.27]}, "with_spin_orbit": {"sizes_of_spin_moments_μB": {"Ni": 0.28}}, "without_it_on_the_same_k_points": {"sizes_of_spin_moments_μB": {"Ni": 0.28}}, "list_of_orders": [{"order": "the ground state's order (spins opposed in all of the Ni–Ni pairs at 4.75 Å)", "energy_meV_per_magnetic_atom": -4.3}, {"order": "parallel spins", "energy_meV_per_magnetic_atom": -1.6}, {"order": "parallel spins (0.1 μB on Ni)", "energy_meV_per_magnetic_atom": -0.9}, {"order": "no moments", "energy_meV_per_magnetic_atom": 0}]}, "structure": {"cell": {"a": 3.69, "c": 5.977}, "sites": [["Hf", "1a", 0, 0, 0], ["Ni", "2d", "1/3", "2/3", 0.3616], ["P", "2d", "1/3", "2/3", 0.7371]], "relaxed_in": "r²SCAN", "starting_structure": "a calculated one from the Alexandria database"}, "ground_state": {"method": "r²SCAN", "program": "dft", "energy_above_hull_meV_per_atom": 10}, "notes_on_the_results": {"notes": ["By their coarse meshes of k-points, the list's energies can be several meV off.", "The magnetic order is undecided, since the lowest states are too close to rank with confidence. One of them has a net moment of 0.5 μB per formula unit, and the values are for another. Spins are parallel out to 4.57 Å, and opposed in all of the Ni–Ni pairs at 4.82 Å and in none at 5.87 Å. The spins form (001) layers 1.6 to 4.3 Å apart, two up and two down. Only some starts reach its moments, and DFT often gives such a metal moments that the real one lacks, so this one's may not be real.", "This is the lowest state found from ten collinear starts. The list's distances and energies, per Ni, are from rougher runs with fewer k-points, on the structure relaxed from parallel spins. With the two compared states relaxed and with the full k-points, this state lies 6.1 meV per Ni below the state without moments."]}}